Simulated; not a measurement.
{"formula": "Cs3RbH4", "space_group": "I4/mmm", "property": "spin–orbit splittings at the band edges", "method": {"name": "r²SCAN with spin–orbit coupling", "program": "dft", "known_error": "In our tests on 11 semiconductors with no atom heavier than tellurium, r²SCAN's split-off energies were typically 5% under the measured ones (in Carrier and Wei, arXiv:cond-mat/0403409), while its gaps are usually too narrow, and its spin splittings have had only one test against measurement (Sakano et al., arXiv:1205.3005)."}, "notes": ["The bands, and so the gap, were made self-consistent with spin–orbit coupling, with no atom moved.", "The crystal has an inversion, which with time reversal keeps every level twofold, so no band's spins are split.", "Coordinates of k are in the reciprocal axes of the conventional cell.", "The remaining notes are on the crystal's structure and ground state.", "The gap in r²SCAN+rVV10 is typically 20 to 30% too narrow, by our tests."], "structure": {"cell": {"a": 6.217, "c": 12.435}, "sites": [["Cs", "2a", 0, 0, 0], ["Cs", "4d", 0, 0.5, 0.25], ["Rb", "2b", 0, 0, 0.5], ["H", "4c", 0, 0.5, 0], ["H", "4e", 0, 0, 0.2613]], "relaxed_in": "r²SCAN+rVV10", "starting_structure": "a calculated one from the Alexandria database"}, "values": {"r²SCAN_gap_without_the_coupling_eV": 2.56, "r²SCAN_gap_with_the_coupling_eV": 2.55, "valence_top_at": "zone-boundary point k = (0.5, 0.5, 0)", "conduction_bottom_at": "zone-boundary point k = (0.5, 0.5, 0)", "valence_spin_splitting_meV": 0, "valence_spin_splitting_coefficient_α_eV_Å": 0, "conduction_spin_splitting_meV": 0, "conduction_spin_splitting_coefficient_α_eV_Å": 0}, "ground_state": {"method": "r²SCAN+rVV10", "program": "dft", "energy_above_hull_meV_per_atom": 11, "magnetic_order": "none"}, "notes_on_the_results": {"notes": ["Without the coupling, neither edge is a threefold level that lies clear of the other bands, so no split-off energy is given."]}, "run_times": {"this_property": ["r²SCAN single point, 2 runs (8 atoms): 6 s (36 k-points) and 9 s (144 k-points) on 4 vCPUs (AMD EPYC).", "r²SCAN single point with band energies, 3 runs (8 atoms, 36 k-points): from 6 s (bands at 13 k-points) to 10 s (bands at 49 k-points) on 4 vCPUs (AMD EPYC), summing to 23 s.", "r²SCAN+SOC single point with band energies (8 atoms, 36 k-points, with a search for the band edges over many further k-points): 9 s on 16 vCPUs (AMD EPYC).", "Together these used 4.9 vCPU-minutes."]}}